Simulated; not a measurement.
{"formula": "SrHfSi3O9", "space_group": "P-6c2", "property": "point defect", "of": {"defect": "Gd on Sr's site"}, "method": {"name": "r²SCAN supercell at one k-point, searched from several starting structures in PBEsol, corrected for its size, and set against HSE06's band edges, with the 4f electrons of Gd held in the core, as many as Gd³⁺ has, but put in the valence for a final correction to the energy", "program": "VASP 6.6.1, with our DFT code for the band edges and the permittivity, and pydefect 0.10.1 for the correction", "known_error": "This sort of defect wasn't checked systematically, but donors' levels deeper than 0.1 eV were 0.4 eV from measured ones on average, and anion vacancies' 0.6 eV; any level at which the 4f shell of Gd gains or loses an electron is missing, and so is any charge that needs one; formation energies were 0.5 eV off for Schottky and Frenkel pairs, nearly all in halides, and a like calculation of neutral oxygen vacancies was 0.8 eV off. The correction for Gd's 4f electrons hasn't been checked against measurement."}, "notes": ["Charges from +1 to −1 were calculated, in a supercell of 84 atoms whose images lie 10.0 Å apart. There, at one mean-value k-point, away from Γ, VASP relaxed ten defect structures with PBEsol, and then, with r²SCAN, the best at each charge that the defect held. A relaxation stops, often at its first step in the second functional, once it is predicted to gain under 4 meV more in the first or 8 meV in the second, and that gain is counted. One that runs out of steps may have up to 50 meV left. The size correction (after Kumagai and Oba) uses a static permittivity of 8.3.", "The remaining notes are on the crystal's structure and ground state.", "The gap in r²SCAN is typically 20 to 30% too narrow, by our tests."], "caution": "Some of these results are doubtful; see the notes after them.", "values": {"host_band_gap_eV": 6.54, "stable_charges": [1, 0], "transition_levels": [{"charges": "+1/0", "above_valence_band_eV": 5.21, "below_conduction_band_eV": 1.34}], "formation_energy_with_fermi_level_at_valence_band_top_eV": {"+1": -2.98, "0": 2.22, "-1": null}, "formation_energy_with_fermi_level_in_mid_gap_eV": 0.29, "growth_for_these_energies": {"favours_the_defect": "most", "chemical_potentials_from_elements_at_0_K_eV": {"Gd": -3.07, "Sr": -2.77}, "in_equilibrium_with": ["elemental Si", "solid SiO₂ from the Materials Project", "solid SrHfSi₂O₇ from OQMD", "solid Gd₂Si₂O₇ from the Materials Project", "solid HfSiO₄ from the Materials Project"]}, "unpaired_electrons_outside_4f_shells": {"+1": 0, "0": 1}, "capture_of_a_carrier": {"charge_before": 0, "captures": "hole", "zero_phonon_line_eV": 5.21, "relaxation_energy_eV": 0.86, "mean_phonon_energy_meV": 74, "huang_rhys_factor": 11.7, "classical_barrier_to_nonradiative_capture_eV": 5.49, "emission_peak_if_radiative_eV": 4.35, "emission_width_at_300_K_eV": 0.63}}, "structure": {"cell": {"a": 6.622, "c": 10.036}, "sites": [["Sr", "2a", 0, 0, 0], ["Hf", "2c", "1/3", "2/3", 0], ["Si", "6k", 0.4333, 0.052, 0.25], ["O", "6k", 0.419, 0.2912, 0.25], ["O", "12l", 0.0877, 0.394, 0.1157]], "relaxed_in": "r²SCAN", "starting_structure": "a guess, made by putting other elements into another crystal's structure, and relaxing or resizing it with learned potentials"}, "ground_state": {"method": "r²SCAN", "program": "our DFT code", "energy_above_hull_meV_per_atom": 2, "magnetic_order": "none"}, "notes_on_the_results": {"notes": ["Aligned by the mean electrostatic potential, HSE06's valence-band top lies 0.81 eV below r²SCAN's, and its conduction-band bottom 0.33 eV above r²SCAN's, whose gap is 5.40 eV with the supercell's settings. These values leave out spin–orbit coupling, which hardly changes the ground state's gap. Unless it is said below, a deep level stays put while those edges move, so its depth changes by that edge's shift.", "No negative state was found to be stable in the gap (though the crossing (0/−1) lies only 0.45 eV inside the conduction band).", "At a charge of +1, it has 6 O at 2.43 Å, where Sr had 6 O at 2.64 Å. At a charge of 0, with one unpaired electron and 81% of the atoms' spin on one Gd, it has 6 O at 2.53 Å, where Sr had 6 O at 2.64 Å.", "These energies put the crystal 2 meV per atom above its competing phases of other formulas, which is within the functional's error, so it is taken as level with them, which narrows the chemical potentials' range or fixes them.", "At a charge of 0 the defect can capture a hole from the valence-band top, which frees 5.21 eV. The atoms then move, by 1.8 amu^½ Å in mass-weighted distance, and give 0.86 eV to phonons, so the emission peaks at 4.35 eV. Of that relaxation, 0.42 eV is the correction for the cell's size, mostly for the ions' polarisation beyond it. The motion and its forces are only those within the cell. By the forces that set off that motion, the phonons' mean energy is 74 meV, and so the Huang–Rhys factor is 12. That makes the band 0.59 eV wide at half its height in the cold, and 0.63 eV at 300 K. The two states' parabolas cross 5.5 eV up, which is the classical barrier to capture without light. Any error in HSE06's gap passes into these energies. Stiff modes rule the phonons' mean energy, so the Huang–Rhys factor is a lower bound. This isn't the light of a transition within Gd's own d or f shells, which wasn't calculated. The hole is taken from its band's edge, though by this method it first traps itself in this crystal, by 0.81 eV, which would lower the zero-phonon line by as much. In our tests in GaN, this method's emission peaks were 0.15 to 0.9 eV too low.", "The 4f electrons of Gd are held in the core, so any band edge, level or trapping that they would bring is left out. But the competing phases have those electrons in the valence. So VASP repeated the finished supercell that way at charges of +1 and 0, with the atoms held and seven more unpaired electrons, and likewise the ferromagnetic metal. That moved the formation energy by +0.23 eV at +1 and +0.02 eV at 0, which the energies and levels here include. The change wasn't calculated at a charge of −1, where Gd's share of the defect's electrons, or of their spin, may differ. An energy or a crossing that is quoted there borrows another charge's change. That matters most where Gd has an unpaired electron, which may gain a few tenths of an eV by aligning with the 4f spin. Each charge's spin and structure were chosen with the 4f electrons still in the core.", "With the Fermi level at the valence-band top, the formation energy is roughly 9.22 eV at a charge of −1. By these runs that charge is never stable, and in a larger cell the defect may not keep it.", "O₂ is taken as no richer than at 1000 K and 1 bar, and all else is at 0 K. With the Fermi level less than 2.98 eV above the valence-band top its energy is below zero, so it would form until it had pushed the Fermi level back.", "Only the nearest neighbours are listed, so longer bonds may be left out. HSE06 often makes so wide a gap too narrow, by a few tenths of an eV or, in the widest, by over 2 eV, so levels may lie further from one edge or both than is given, and one just inside the true gap may be missed. The edges' error also passes into the formation energies of charged states, and of those with a shallow or localised carrier."]}, "run_times": {"this_property": ["Our DFT code, r²SCAN single point (28 atoms, 48 k-points): 16 s on 4 vCPUs (Intel Xeon).", "Our DFT code, HSE06 single point with band energies (28 atoms, 18 k-points, bands at 1 k-point): 89 s on 16 vCPUs (Intel Xeon).", "Our DFT code, r²SCAN single point with band energies (28 atoms, 75 k-points, bands at 4 k-points): 23 s on 4 vCPUs (Intel Xeon).", "Our DFT code, r²SCAN DFPT Γ-point phonons, permittivity and Born charges with their ground state (28 atoms, 48 k-points, further k-points of its own for the field's response): 80 s on 16 vCPUs (AMD EPYC).", "pydefect, finite-size charge corrections, 13 runs: 2 to 3 s each on 4 vCPUs (AMD EPYC), summing to 33 s.", "Its runs, timed or not, include those on the perfect crystal, and any on an element, but not those behind its hull of competing phases."]}}